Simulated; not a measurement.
{"formula": "La9Ni5O19", "space_group": "Fmm2", "property": "band gap and magnetic moments under pressure", "method": {"name": "r²SCAN+U (U = 2.4 eV on Ni), from cells of slightly less and more volume with the shape and atoms relaxed, at 0 K", "program": "dft", "known_error": "In our tests of r²SCAN on nine mostly stiff crystals without moments, the gap's dE/d ln V was on average 1.0 eV from the measured one and its dE/dP 7 meV per GPa, though a soft crystal's error per GPa can be many times that, and those tests say nothing of a magnet's slopes."}, "notes": ["The remaining notes are on the crystal's structure and ground state.", "In our tests on oxides of divalent Mn or Ni, the gap in r²SCAN with a U was mostly too narrow, by up to 1.8 eV.", "r²SCAN+U can choose the wrong magnetic order, or give one to a crystal that really has none."], "values": {"gap_slope_with_pressure_meV_per_GPa": 16.2, "gap_slope_with_log_volume_eV": -2.13, "least_direct_gap_slope_with_log_volume_eV": -1.81, "log_moment_slope_with_log_volume": 0.18, "hydrostatic_bulk_modulus_GPa": 132}, "structure": {"cell": {"a": 5.441, "b": 27.926, "c": 12.404}, "sites": [["La", "4a", 0, 0, 0], ["La", "8c", 0, 0.0906, 0.4573], ["La", "8c", 0, 0.1042, 0.7362], ["La", "8c", 0, 0.1993, 0.2372], ["La", "8c", 0, 0.2018, 0.9632], ["Ni", "4a", 0, 0, 0.6105], ["Ni", "8c", 0, 0.0986, 0.1069], ["Ni", "8c", 0, 0.199, 0.5946], ["O", "4a", 0, 0, 0.4477], ["O", "8b", 0.25, 0.25, 0.1097], ["O", "8c", 0, 0.0825, 0.9209], ["O", "8c", 0, 0.1149, 0.2755], ["O", "8c", 0, 0.1908, 0.7749], ["O", "8c", 0, 0.2118, 0.4216], ["O", "16e", 0.2335, 0.0497, 0.617], ["O", "16e", 0.2488, 0.1475, 0.581]], "relaxed_in": "r²SCAN+U (U = 2.4 eV on Ni)", "starting_structure": "a calculated one from the Materials Project"}, "ground_state": {"method": "r²SCAN+U", "program": "dft", "energy_above_hull_meV_per_atom": 66, "band_gap_eV": 0.41, "magnetic_order": "antiferromagnetic"}, "notes_on_the_results": {"notes": ["With 2% less and more volume (steps of 0.02 in ln V), and the shape and atoms relaxed, in the same magnetic order, the pressure changes by +2.76 and −2.51 GPa, which is a bulk modulus of 132 GPa. Each 1% of volume changes a by 0.35%, b by 0.30% and c by 0.35%.", "The r²SCAN+U gap changes by +41 meV when squeezed and by −44 meV when stretched, so dE/d ln V is −2.13 eV and dE/dP is 16.2 meV per GPa.", "The least direct gap changes by +33 meV when squeezed and by −39 meV when stretched, so its dE/d ln V is −1.81 eV and its dE/dP is 13.7 meV per GPa.", "The integral of the spin density's size, which is 0.28 μB per atom, changes by −0.36% when squeezed and by +0.37% when stretched, so d ln m/d ln V is 0.18.", "The remaining notes are on the crystal's structure and ground state.", "Against the structure on which the magnetic orders were first compared, the lowest one's relaxation shifts atoms by up to 0.07 Å."]}, "run_times": {"this_property": ["r²SCAN+U relaxation in a fixed cell, 6 runs (66 atoms, 40 k-points, spin-polarised): from 3.7 min (4 steps) to 6.6 min (6 steps) on 16 vCPUs (Intel Xeon), summing to 32 min.", "r²SCAN+U single point with band energies, 3 runs (66 atoms, 40 k-points, spin-polarised): from 2.7 min to 5.3 min (both of those: bands at 20 k-points) on 16 vCPUs (Intel Xeon), summing to 12 min.", "Together these used 12 vCPU-hours."]}}